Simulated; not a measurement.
{"material": "amorphous Ta₉₅Hf₅ oxide", "nominal_atomic_percent": {"Hf": 1.44, "O": 71.22, "Ta": 27.34}, "how_its_cells_were_made": "The learned potential PET-MAD-S 1.6 cooled 6 melts of about 100 atoms (starting temperature 4100 to 4400 K) at 91 to 97 K/ps, with its pressure corrected to DFT's, to 45% of their starting temperature, and then to 300 K in a few ps. VASP, in r²SCAN+rVV10 without spin, then relaxed each glass's atoms and volume at 0 K. Springs kept the hot anions from pairing. So fast a quench leaves more disorder than a real glass has, and the composition may really crystallise or unmix.", "cell": "Number 4 of 6. One cell's values scatter about the glass's.", "atoms_in_the_cell": {"Hf": 2, "O": 69, "Ta": 26}, "structure": {"method": "A learned potential's quench, last relaxed in r²SCAN+rVV10 by our DFT code.", "cubic_cell_side_angstrom": 10.966, "positions_angstrom": {"Hf": [[2.45, 0.56, 8.48], [1.09, 2.2, 10.72]], "O": [[7.94, 0.41, 1.41], [4.92, 10.24, 4.92], [3.62, 7.91, 6.23], [10.92, 8.48, 5.08], [2.8, 1.21, 4.03], [4.55, 2.69, 0.75], [2.07, 2.26, 1.47], [3.96, 5.49, 1.25], [2.44, 9.28, 4.21], [3.94, 7.08, 8.86], [3.77, 6.86, 3.33], [5.94, 7.36, 4.87], [10.55, 3.58, 10.46], [0.8, 9.79, 7.79], [7.65, 7.24, 9.44], [5.89, 8.73, 7.54], [8.7, 2.98, 1.34], [8.62, 1.28, 9.78], [9.71, 8.32, 7.78], [6.0, 6.3, 0.13], [3.49, 10.4, 7.01], [1.86, 3.61, 4.92], [2.68, 4.52, 7.49], [6.6, 3.46, 10.18], [5.03, 8.95, 2.72], [0.29, 1.34, 8.8], [8.98, 7.1, 3.97], [0.39, 10.93, 5.16], [10.3, 7.01, 10.14], [4.17, 5.36, 5.43], [1.22, 5.97, 4.22], [7.35, 6.49, 6.84], [8.64, 5.14, 10.57], [6.84, 7.23, 2.18], [8.82, 3.34, 8.39], [3.98, 8.27, 0.53], [2.17, 1.41, 6.56], [4.64, 2.28, 6.12], [10.58, 1.18, 0.77], [8.28, 8.97, 5.85], [2.36, 2.6, 9.18], [4.01, 0.04, 1.42], [1.62, 9.99, 1.88], [7.66, 9.83, 8.87], [4.19, 4.46, 9.6], [10.02, 10.46, 2.96], [3.79, 3.65, 3.17], [5.57, 1.27, 2.86], [8.22, 2.0, 3.64], [9.25, 0.2, 6.98], [9.38, 6.29, 1.52], [0.22, 7.89, 2.56], [1.92, 0.34, 10.47], [0.53, 5.15, 1.82], [5.62, 4.31, 7.4], [6.24, 10.25, 0.2], [8.33, 8.7, 0.52], [1.49, 5.34, 10.32], [10.57, 2.49, 6.31], [3.5, 9.82, 9.37], [7.35, 9.77, 3.27], [1.52, 8.54, 10.58], [6.89, 4.41, 4.7], [6.5, 4.32, 1.88], [10.93, 2.03, 3.44], [10.04, 9.86, 10.07], [1.28, 7.08, 8.22], [4.35, 1.46, 8.55], [9.44, 4.59, 3.58]], "Ta": [[9.55, 1.22, 2.29], [7.55, 8.21, 4.26], [7.75, 8.14, 7.86], [4.12, 8.71, 7.9], [9.75, 1.77, 7.88], [3.71, 1.9, 2.27], [2.92, 5.0, 4.13], [6.07, 10.61, 2.04], [0.91, 1.98, 5.05], [10.65, 5.39, 0.14], [6.06, 5.42, 5.98], [4.07, 3.23, 8.07], [0.61, 9.48, 3.44], [4.9, 7.15, 1.66], [8.19, 10.43, 10.54], [2.48, 5.84, 8.81], [10.39, 9.67, 6.41], [0.16, 8.53, 9.32], [2.77, 9.82, 0.39], [8.4, 3.23, 10.3], [7.88, 6.92, 0.45], [4.09, 8.53, 4.48], [3.84, 0.75, 5.59], [10.58, 6.17, 3.23], [7.86, 3.72, 3.1], [5.22, 4.37, 0.34]]}}, "density": {"method": "The volume that VASP's r²SCAN+rVV10 gave after the learned potential's quench.", "known_error": "It was 4% from the measured density (root mean square) in 45 oxide glasses and dense films.", "g_per_cm3": 7.76}, "thermal_conductivity": {"method": "Calculated by the harmonic theory of Allen and Feldman, in r²SCAN+rVV10 without spin, by our plane-wave PAW DFT code. That relaxed the cell's atoms again at its volume, to 0.003 eV/Å, and found its force constants by perturbation theory, at 500 eV and Γ. They were interpolated to 4×4×4 wavevectors, with the long-ranged forces of the Born charges. A mode's diffusivity sums its couplings to the others by the heat flux, and we gave that sum's delta function a Gaussian's standard deviation of 1.2 meV, which is four spacings of the lower half of the modes. The modes have Bose–Einstein statistics, and the structure is frozen at every temperature. Anharmonicity, the long free paths of sound waves, any electrons' heat and a film's interfaces are left out.", "known_error": "It usually reads low, and it failed its check on films. For about 55 bulk oxide glasses at room temperature, it gave a median 0.8 of the measured value, and 0.65 to 1.1 for eight in ten. About a quarter of those were measured as diffusivities, which we multiplied by our own heat capacities. For 19 oxide and nitride films the median was 0.8 too, but that range was 0.5 to 1.6, and it predicted the changes between one laboratory's films no better than assuming none. In–Zn and In–Ga–Zn oxides read 0.45 to 0.75, and no oxide of Hf or Zr could be checked. Other temperatures are nearly unchecked, and the cold values can be much lower still, as Si₃N₄'s was at 100 K.", "at_300_k_w_per_m_k": 0.686, "along_x_y_and_z_at_300_k_w_per_m_k": [0.69, 0.695, 0.672], "by_temperature_w_per_m_k": {"100 K": 0.349, "150 K": 0.476, "200 K": 0.568, "250 K": 0.636, "300 K": 0.686, "400 K": 0.751, "500 K": 0.79, "600 K": 0.813}}, "dielectric_response": {"method": "Perturbation theory in r²SCAN+rVV10 by our DFT code, on a shifted 2×2×2 mesh, with the ions' part from the harmonic modes at Γ. One soft mode can dominate that part in a cell.", "known_error": "These weren't themselves checked against measurements. In 356 oxide cells both constants were a median 2% above those of a method in VASP, whose static constant erred by about 25% against measured oxides. That one was 1.6 to 1.8 times too high for five of nine films with much La or Zr, and only 0.4 to 0.6 of the four highest measured constants, those of Nb₂O₅, SrTa₂O₆, LaLuO₃ and a bismuth borate.", "electronic_dielectric_constant": 4.4, "static_dielectric_constant": 23.4, "mean_born_charges_e": {"Hf": 5.29, "O": -2.54, "Ta": 6.34}}, "run_times": ["r²SCAN+rVV10 relaxation, perturbation theory with a field and Allen–Feldman sums in our DFT code (97 atoms): 561 s on 16 vCPUs (AMD EPYC)."]}